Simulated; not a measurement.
{"formula": "Ga3Sn4", "space_group": "C2/m", "property": "orbital make-up of the electronic states", "method": {"name": "r²SCAN, with Löwdin's projections of the states", "program": "our DFT code", "known_error": "In our tests on 61 crystals, our DFT code and VASP agreed within 0.05 eV on a centre and 1 point on a share nine times in ten, but another choice of orbitals often changes a share by 10 to 60% of itself, and typically moves a centre by 0.1 eV, or by 0.3 for an early metal's d and 0.7 for a metal's p."}, "notes": ["Our DFT code projects the states on free atoms' orbitals, made orthogonal by Löwdin's method, and our own script averages over energy, so counts and shares are approximate.", "A shell's centre is the mean energy of the middle 80% of its filled states, over all its element's atoms, and its marks are the means around their 10% and 90% points. Its count includes its share of the bonds, so a formally empty shell has one too.", "Energies are from the Fermi level, and states are counted down to −17 eV. A shell may have gaps between its marks, so its centre is a mean and needn't be a level. Weight in a distant band can pull a mark far out, and the centre too.", "Densities of states are of both spins, and are converged to about 5%, except beside narrow peaks and in dips. Those at the Fermi level are averaged over about 0.1 eV, so beside a steep edge they take in its tail.", "The rest of the states lies in shells that aren't named, such as most elements' outer s, or in no orbital, as between the atoms.", "These states are calculated without spin–orbit coupling, which would split Sn 5p.", "The remaining notes are on the crystal's structure and ground state.", "r²SCAN puts grey tin, the reference for Sn, about 0.1 eV per atom too far below white tin, the metal (against the real difference in Mehl et al., arXiv:2010.07168). So a metal's formation energy can be about 0.1 eV too high for each Sn atom, as our fit to measured intermetallics also finds, with a wide scatter. That changes its energy above the hull only where elemental Sn is a competing phase."], "values": {"filled_shells": {"Ga 4s": {"electrons_per_atom": 1.2, "centre_eV": -6.04, "lower_mark_eV": -9.8, "upper_mark_eV": -1.9}, "Ga 4p": {"electrons_per_atom": 2.0, "centre_eV": -3.75, "lower_mark_eV": -8.9, "upper_mark_eV": -0.6}, "Sn 5s": {"electrons_per_atom": 1.5, "centre_eV": -6.84, "lower_mark_eV": -10.0, "upper_mark_eV": -2.4}, "Sn 5p": {"electrons_per_atom": 2.3, "centre_eV": -3.05, "lower_mark_eV": -8.0, "upper_mark_eV": -0.5}}, "states_at_the_fermi_level_per_eV_per_atom": 0.45, "mean_states_per_eV_per_atom_in_ranges_from_the_fermi_level": {"−1.5 to 0 eV": 0.49, "−0.3 to 0 eV": 0.46, "0 to 0.3 eV": 0.45, "0 to 1.5 eV": 0.46}, "shares_at_the_fermi_level_percent": {"Sn 5p": 56, "Ga 4p": 28, "Sn 5s": 7, "Ga 4s": 7, "the rest": 2}, "states_at_the_fermi_level_per_eV_per_atom_of_its_element": {"Ga 4s": 0.073, "Ga 4p": 0.29, "Sn 5s": 0.058, "Sn 5p": 0.44}}, "structure": {"cell": {"a": 7.113, "b": 4.105, "c": 11.816, "beta": 101.84}, "sites": [["Ga", "2a", 0, 0, 0], ["Ga", "4i", 0.1495, 0, 0.4481], ["Sn", "4i", 0.2878, 0, 0.8628], ["Sn", "4i", 0.436, 0, 0.307]], "relaxed_in": "r²SCAN", "starting_structure": "a calculated one from the Alexandria database"}, "ground_state": {"method": "r²SCAN", "program": "our DFT code", "energy_above_hull_meV_per_atom": 147, "magnetic_order": "none"}, "notes_on_the_results": {"notes": ["Within 1.5 eV of the Fermi level the density of states, per eV and atom and averaged over about 0.1 eV, is highest (0.52) at the lower end of that range. Within 1.5 eV of the Fermi level it is lowest (0.44) at +0.05 eV.", "The remaining notes are on the crystal's structure and ground state.", "The crystal's structure is within 0.1 Å of space group R-3m."]}, "run_times": {"this_property": ["Our DFT code, r²SCAN single point with density of states (7 atoms, 10×10×10 k-mesh, 19×19×19 k-mesh for the density of states): 2.5 min on 16 vCPUs (Intel Xeon)."]}}